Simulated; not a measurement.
{"formula": "Y2GaAlGe", "space_group": "Pmmn", "property": "Bader charges", "method": {"name": "r²SCAN, with Bader's analysis of the density", "program": "our DFT code", "known_error": "In our tests on over 100 crystals, our DFT code's and VASP's mean charges of an element differed by 0.01 e in the median, and by about 0.3 e at most, in perchlorates, where our DFT code's match a calculation with all the electrons."}, "notes": ["A Bader charge is not an oxidation state: in a salt it's usually smaller, and in an alloy it also counts how the atoms share the space.", "Our own script averages the atoms' charges, and gives any maximum of the density on a bond between two like atoms of a non-metal or metalloid to those atoms.", "Electrons between the atoms, as in an electride, count as an atom's unless the density has a maximum there."], "values": {"mean_charges_e": {"Y": 1.62, "Ga": -1.87, "Al": 0.83, "Ge": -2.2}, "mean_basin_volumes_Å3": {"Y": 17.0, "Ga": 31.8, "Al": 14.5, "Ge": 35.7}}, "structure": {"origin_choice": 2, "cell": {"a": 4.274, "b": 7.231, "c": 7.514}, "sites": [["Y", "4e", 0.25, 0.5027, 0.2251], ["Ga", "2a", 0.25, 0.25, 0.5938], ["Al", "2b", 0.25, 0.75, 0.5834], ["Ge", "2b", 0.25, 0.75, 0.9128]], "relaxed_in": "r²SCAN", "starting_structure": "a calculated one from the Alexandria database"}, "ground_state": {"method": "r²SCAN", "program": "our DFT code", "energy_above_hull_meV_per_atom": 95, "magnetic_order": "none"}, "run_times": {"this_property": ["Our DFT code, r²SCAN single point with Bader charges (10 atoms, 400 k-points): 22 s on 4 vCPUs (AMD EPYC)."]}}